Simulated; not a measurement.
{"formula": "MoPt", "space_group": "Pmma", "property": "relaxed structure and ground state", "method": {"name": "r²SCAN0", "program": "dft", "in_general": "The crystal is relaxed with density functional theory in a plane-wave PAW code, using r²SCAN0, a hybrid of r²SCAN with a quarter of exact exchange, with spin. DFT starts from a learned potential's guess (PET-MAD or PET-OMat) where that lies near the starting structure, and from the starting structure too where the guess goes far. A few collinear magnetic orders are tried wherever a moment survives, and the relaxation keeps the starting symmetry unless such an order lowers it. All this is at 0 K, for perfectly ordered crystals, without zero-point energy, spin–orbit coupling, a Hubbard U or long-range dispersion forces. Here r²SCAN relaxes each crystal first and searches its magnetic orders. r²SCAN0 then relaxes it again on a coarser k-mesh, and its energy is corrected to the usual mesh by the change that r²SCAN shows between the two. In HSE06, where we tested it, that leaves an error of about 2 meV per atom in an insulator, and up to 20 in a metal. Where both functionals give a crystal no moments and a gap of over 0.15 eV, and r²SCAN shows that the coarser mesh displaces its structure, that is corrected in the same way."}, "notes": ["r²SCAN0 began from r²SCAN's result, and ran on a coarser k-mesh. Its energy is corrected to the usual mesh by the change that r²SCAN shows between the two, which in a metal leaves it uncertain by 5 to 20 meV per atom."], "caution": "Some of these results are doubtful; see the notes after them.", "structure": {"cell": {"a": 4.435, "b": 2.704, "c": 4.932}, "sites": [["Mo", "2e", 0.25, 0, 0.1613], ["Pt", "2f", 0.25, 0.5, 0.6622]], "relaxed_in": "r²SCAN0", "starting_structure": "a calculated one from the Materials Project", "before_relaxation": {"space_group": "Pmma", "cell": {"a": 4.477, "b": 2.734, "c": 4.958}, "sites": [["Mo", "2e", 0.25, 0, 0.1618], ["Pt", "2f", 0.25, 0.5, 0.6627]]}}, "values": {"volume_Å3_per_atom": 14.79, "density_g_per_cm3": 16.34, "formation_energy_eV_per_atom": -0.368, "band_gap_eV": 0.0, "magnetic_order": "none"}, "notes_on_the_results": {"notes": ["Relaxed MoPt: space group Pmma, 4 atoms in the primitive cell, 14.79 Å³ per atom, 16.34 g/cm³", "Neighbours: Mo has 4 Mo (2 at 2.70 and 2 at 2.73 Å) and 8 Pt (4 at 2.74, 2 at 2.81 and 2 at 2.82 Å) [anticuboctahedron]. Pt has 4 Pt (2 at 2.70 and 2 at 2.73 Å) and 8 Mo (4 at 2.74, 2 at 2.81 and 2 at 2.82 Å) [anticuboctahedron].", "Formation energy: −0.368 eV per atom, from bcc Mo (space group Im-3m) and fcc Pt (space group Fm-3m, ferromagnetic in the lowest state that our search found in r²SCAN0, unlike the real metal).", "Magnetism: no moments. No lower state with moments came from a search in r²SCAN, or from a start with high spins in r²SCAN0.", "A second start, with a U on the open shells, didn't converge in at least one of the states that were compared. So a lower state may have been missed, which can lie 0.2 eV per atom below this one.", "r²SCAN had relaxed the crystal to 15.12 Å³ per atom.", "Band gap (r²SCAN0): none, so it is a metal."]}, "run_times": {"this_calculation": ["r²SCAN single point, 14 runs: from 4 s (4 atoms, 144 k-points, spin-polarised) to 37 s (8 atoms, 264 k-points, spin-polarised, light settings) on 4 vCPUs, summing to 2.5 min.", "r²SCAN relaxation, 2 runs (4 atoms, 6 steps): 7 s (600 k-points) and 38 s (3,520 k-points) on 4 vCPUs.", "r²SCAN0 single point, 2 runs (4 atoms, 432 k-points): 1.7 min and 2.3 min (spin-polarised) on 16 vCPUs (AMD EPYC).", "r²SCAN0 single point, with its SCF unconverged, 2 runs (4 atoms, 432 k-points, spin-polarised): 50 s to 2.0 min each on 16 vCPUs.", "r²SCAN0 relaxation (4 atoms, 432 k-points, 5 steps): 4.5 min on 16 vCPUs (Intel Xeon).", "Together these used 3.3 vCPU-hours."]}}